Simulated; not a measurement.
{"material": "amorphous Hf₀.₉Sr₀.₁O₁.₉ on 4H-SiC", "family": "amorphous insulators on GaN and silicon carbide", "design": {"channel": "4H-SiC", "host": "Hf", "guest": "Sr", "share": 0.1, "nitrogen": 0}, "what": "one cell of amorphous Hf₀.₉Sr₀.₁O₁.₉", "formula": "Hf31Sr3O65", "method": "Quenched from the melt with the learned potential PET-MAD, which also gave the vibrations, and relaxed with its cell in r²SCAN (our DFT code). The gap with vibrations is from one snapshot, so its difference from the gap at rest is noisy. A gap is at Γ. It passes over one filled level for every 20 anions, and up to as many empty ones that are spread over fewer than ten atoms. The optical permittivity is from r²SCAN in VASP.", "check_against_measurements": {"summary": "Barriers for holes were compared with 18 photoemission values from three groups, mostly of simple oxides on GaN. A change of insulator within one group's values was 0.63 eV off, against 1.03 eV for predicting no change, but among the metal oxides alone it was hardly better than predicting no change. Barriers for electrons failed the same check (1.6 eV off, no better than no change), and oxynitrides, the interface's own dipole and the other properties are unchecked.", "properties": {"barrier for holes": {"bar": "missed, with an error in a change of 0.63 eV, where 0.5 was allowed and predicting no change gives 1.03", "least_change_taken_as_resolved": "0.65 eV"}}, "failed": {"barrier for electrons": "an error in a change of 1.63 eV, against a bar of 0.50 and 1.60 for predicting no change"}}, "known_limit": "Against 12 measured cases on GaN and SiC, ten of this method's conduction edges were within about 0.8 eV, as often high as low. MgO's was about 3 eV too low, and that of an oxide of Al and Ti 1.5 eV too high. So a change in the barrier for electrons between insulators was no better than predicting none.", "caveats": ["By our own rule, a cell is partly crystallised if its cations' strongest Bragg peak is over half a perfect crystal's. Glassy ones have 0.15 to 0.4 of it, and some lie between.", "The hybrid's gaps of these glasses can miss those of real films by about 2 eV either way. Silica's is 9.9 eV against a measured 8.9 (Afanas'ev and Stesmans, 2000), and MgO's barriers on GaN are 2.3 eV for holes and 0.1 for electrons, against a measured 1.2 and 2.8 (Supardan and colleagues, 2019)."], "quench_ps": 14.7, "partly_crystallised": false, "density_g_cm3": 8.725, "optical_permittivity_zz": 4.02, "gap_ev": {"r2scan": 4.835, "hse06": 5.931, "dielectric_dependent_pbe0": 6.673, "dielectric_dependent_pbe0_with_vibrations": 6.316}, "cations": {"Hf": {"anions_around": 6.387, "median_bond_angstrom": 2.105}, "Sr": {"anions_around": 6.667, "median_bond_angstrom": 2.574}}, "largest_force_left_ev_angstrom": 0.061, "structure_from_learned_potential": {"lattice_angstrom": [[10.915, 0.0, 0.0], [0.0, 10.915, 0.0], [0.0, 0.0, 10.915]], "sites_fractional": [["O", 0.647, 0.8014, 0.2849], ["Hf", 0.3348, 0.3535, 0.6587], ["Hf", 0.3346, 0.8555, 0.8652], ["O", 0.7856, 0.3152, 0.3539], ["O", 0.3104, 0.7483, 0.0296], ["O", 0.7827, 0.5628, 0.274], ["O", 0.3397, 0.8064, 0.3203], ["Hf", 0.4965, 0.8903, 0.3776], ["O", 0.732, 0.4713, 0.6406], ["O", 0.4159, 0.9644, 0.7319], ["Hf", 0.1296, 0.0635, 0.952], ["O", 0.2829, 0.448, 0.8061], ["O", 0.7874, 0.9745, 0.0739], ["O", 0.9206, 0.7951, 0.3057], ["O", 0.2173, 0.2063, 0.0514], ["Hf", 0.3153, 0.5622, 0.944], ["O", 0.0301, 0.3805, 0.8938], ["O", 0.3631, 0.5426, 0.5908], ["Hf", 0.8551, 0.681, 0.6859], ["O", 0.9483, 0.6908, 0.0689], ["O", 0.5929, 0.4228, 0.2031], ["Hf", 0.0167, 0.9573, 0.7002], ["O", 0.1795, 0.492, 0.0704], ["O", 0.1301, 0.3328, 0.2496], ["Hf", 0.3578, 0.111, 0.1528], ["O", 0.6897, 0.1948, 0.5696], ["O", 0.7944, 0.6626, 0.5044], ["O", 0.6627, 0.0793, 0.8491], ["Hf", 0.5847, 0.6075, 0.2761], ["O", 0.9869, 0.4995, 0.3873], ["Hf", 0.2238, 0.8201, 0.1726], ["Hf", 0.1, 0.3512, 0.4414], ["O", 0.3347, 0.6916, 0.7895], ["O", 0.8751, 0.8636, 0.6029], ["O", 0.2438, 0.4688, 0.3971], ["O", 0.7127, 0.4719, 0.0098], ["O", 0.4042, 0.5707, 0.2619], ["Hf", 0.6615, 0.6243, 0.9204], ["O", 0.8332, 0.265, 0.8136], ["O", 0.9489, 0.7968, 0.8054], ["O", 0.8356, 0.5862, 0.8498], ["Hf", 0.8587, 0.1711, 0.4831], ["Hf", 0.8143, 0.478, 0.4638], ["O", 0.3172, 0.0229, 0.9728], ["O", 0.0722, 0.9076, 0.0662], ["Hf", 0.3094, 0.0677, 0.5968], ["Hf", 0.9097, 0.8522, 0.9759], ["O", 0.1483, 0.6805, 0.2654], ["Hf", 0.0049, 0.2868, 0.7312], ["Sr", 0.5468, 0.2719, 0.4042], ["O", 0.1935, 0.7067, 0.5501], ["Hf", 0.6214, 0.8716, 0.0884], ["O", 0.8252, 0.0209, 0.3872], ["O", 0.7256, 0.2462, 0.0764], ["Hf", 0.9685, 0.6318, 0.2492], ["Sr", 0.6391, 0.9013, 0.7223], ["O", 0.2278, 0.9991, 0.2196], ["O", 0.3883, 0.4244, 0.0565], ["O", 0.2686, 0.2379, 0.5246], ["O", 0.4867, 0.1854, 0.0372], ["Hf", 0.2969, 0.4216, 0.2197], ["Hf", 0.5534, 0.5664, 0.5923], ["O", 0.3731, 0.1888, 0.737], ["Hf", 0.8054, 0.1342, 0.9565], ["O", 0.5171, 0.3761, 0.618], ["Hf", 0.185, 0.5925, 0.6907], ["O", 0.4928, 0.693, 0.4538], ["Hf", 0.3026, 0.6456, 0.4219], ["Hf", 0.0791, 0.3246, 0.0738], ["O", 0.1425, 0.3998, 0.6317], ["Hf", 0.7898, 0.844, 0.4309], ["Hf", 0.4788, 0.1071, 0.8718], ["Hf", 0.5532, 0.3686, 0.0126], ["O", 0.9782, 0.1678, 0.0541], ["O", 0.6435, 0.6763, 0.724], ["O", 0.5605, 0.2887, 0.8445], ["O", 0.5056, 0.5329, 0.8994], ["Hf", 0.7753, 0.3918, 0.1791], ["O", 0.3776, 0.2597, 0.258], ["O", 0.6292, 0.895, 0.5058], ["Hf", 0.6811, 0.3068, 0.7082], ["O", 0.9403, 0.016, 0.8785], ["O", 0.1341, 0.6245, 0.8724], ["O", 0.5116, 0.906, 0.9433], ["O", 0.5932, 0.6851, 0.0932], ["Hf", 0.9867, 0.554, 0.9448], ["O", 0.7312, 0.799, 0.9389], ["O", 0.4996, 0.9788, 0.2027], ["O", 0.1647, 0.9199, 0.8264], ["O", 0.9994, 0.5864, 0.6615], ["O", 0.9236, 0.3435, 0.5597], ["O", 0.1549, 0.9797, 0.5844], ["O", 0.0224, 0.1892, 0.4018], ["Sr", 0.9987, 0.0284, 0.2501], ["O", 0.6195, 0.4968, 0.4325], ["O", 0.118, 0.1605, 0.7949], ["O", 0.9381, 0.1181, 0.6426], ["O", 0.4231, 0.0367, 0.4599], ["O", 0.9424, 0.4562, 0.1177]]}, "structure_after_r2scan": {"lattice_angstrom": [[10.992, -0.064, -0.245], [-0.064, 10.928, 0.287], [-0.245, 0.287, 10.843]], "sites_fractional": [["O", 0.645, 0.7949, 0.2847], ["Hf", 0.3337, 0.3542, 0.6605], ["Hf", 0.331, 0.8585, 0.8646], ["O", 0.7808, 0.3178, 0.3599], ["O", 0.3117, 0.7466, 0.0289], ["O", 0.7855, 0.5616, 0.2697], ["O", 0.3414, 0.8014, 0.3147], ["Hf", 0.4954, 0.887, 0.3782], ["O", 0.7318, 0.4611, 0.6427], ["O", 0.412, 0.9655, 0.7295], ["Hf", 0.1309, 0.0633, 0.9581], ["O", 0.2854, 0.4491, 0.8062], ["O", 0.7854, 0.9711, 0.074], ["O", 0.9204, 0.7992, 0.3043], ["O", 0.2185, 0.2083, 0.0524], ["Hf", 0.3159, 0.5648, 0.9415], ["O", 0.0283, 0.3854, 0.8931], ["O", 0.3658, 0.5415, 0.5932], ["Hf", 0.8559, 0.6815, 0.6876], ["O", 0.9494, 0.6865, 0.068], ["O", 0.5964, 0.42, 0.2017], ["Hf", 0.0137, 0.9592, 0.7036], ["O", 0.18, 0.4898, 0.0681], ["O", 0.1342, 0.3264, 0.2515], ["Hf", 0.361, 0.1124, 0.1562], ["O", 0.6885, 0.1881, 0.5719], ["O", 0.7996, 0.6622, 0.503], ["O", 0.6594, 0.0933, 0.843], ["Hf", 0.5883, 0.6018, 0.2654], ["O", 0.9877, 0.4998, 0.3884], ["Hf", 0.2248, 0.8179, 0.1657], ["Hf", 0.1013, 0.3497, 0.4401], ["O", 0.3316, 0.6996, 0.7864], ["O", 0.8794, 0.8618, 0.6003], ["O", 0.2449, 0.4672, 0.3939], ["O", 0.7095, 0.4734, 0.0117], ["O", 0.4094, 0.5665, 0.2667], ["Hf", 0.6627, 0.6273, 0.9154], ["O", 0.835, 0.2641, 0.8149], ["O", 0.9488, 0.7949, 0.8122], ["O", 0.8347, 0.5876, 0.855], ["Hf", 0.8544, 0.171, 0.4816], ["Hf", 0.8163, 0.479, 0.4672], ["O", 0.3176, 0.0246, 0.9753], ["O", 0.07, 0.9034, 0.07], ["Hf", 0.306, 0.0674, 0.5916], ["Hf", 0.9056, 0.8523, 0.9769], ["O", 0.1479, 0.6794, 0.2604], ["Hf", 0.0019, 0.2923, 0.734], ["Sr", 0.5497, 0.2799, 0.4044], ["O", 0.1893, 0.6989, 0.5376], ["Hf", 0.6224, 0.8712, 0.0903], ["O", 0.8293, 0.0224, 0.3853], ["O", 0.7342, 0.2444, 0.0785], ["Hf", 0.9669, 0.6386, 0.2529], ["Sr", 0.6344, 0.9118, 0.7173], ["O", 0.2312, 0.9963, 0.2142], ["O", 0.3907, 0.4294, 0.0605], ["O", 0.2631, 0.2415, 0.5239], ["O", 0.4865, 0.1888, 0.0396], ["Hf", 0.2972, 0.4206, 0.2206], ["Hf", 0.5568, 0.5632, 0.5915], ["O", 0.369, 0.1848, 0.7362], ["Hf", 0.808, 0.135, 0.9616], ["O", 0.5141, 0.37, 0.6113], ["Hf", 0.183, 0.5898, 0.6876], ["O", 0.4909, 0.6984, 0.4652], ["Hf", 0.3051, 0.6415, 0.4217], ["Hf", 0.0783, 0.3197, 0.0746], ["O", 0.144, 0.4018, 0.6287], ["Hf", 0.7901, 0.8449, 0.4264], ["Hf", 0.4765, 0.1094, 0.8772], ["Hf", 0.5491, 0.3724, 0.011], ["O", 0.9819, 0.1607, 0.0566], ["O", 0.649, 0.6773, 0.7173], ["O", 0.5529, 0.2962, 0.8441], ["O", 0.505, 0.538, 0.8957], ["Hf", 0.7792, 0.3909, 0.1782], ["O", 0.3792, 0.2573, 0.2601], ["O", 0.6364, 0.8992, 0.5], ["Hf", 0.6748, 0.2938, 0.7115], ["O", 0.9375, 0.016, 0.8795], ["O", 0.1392, 0.6252, 0.868], ["O", 0.5106, 0.9148, 0.9446], ["O", 0.5941, 0.6857, 0.0861], ["Hf", 0.9935, 0.5573, 0.9448], ["O", 0.7272, 0.8037, 0.934], ["O", 0.5032, 0.9774, 0.2025], ["O", 0.1615, 0.9238, 0.8327], ["O", 0.9956, 0.581, 0.6716], ["O", 0.9247, 0.342, 0.5589], ["O", 0.1483, 0.9843, 0.5865], ["O", 0.0156, 0.1917, 0.4036], ["Sr", 0.0119, 0.023, 0.2648], ["O", 0.6225, 0.5022, 0.432], ["O", 0.1162, 0.1673, 0.8017], ["O", 0.9351, 0.1191, 0.6467], ["O", 0.4126, 0.0247, 0.4579], ["O", 0.9439, 0.4482, 0.1148]]}, "run_times": ["r²SCAN and HSE06 on the channel's crystal in our DFT code (8 atoms): 8 s on 16 vCPUs (Intel Xeon).", "melt, quench and vibrations of the glass with PET-MAD, 6 runs (99 atoms): 795 to 2,281 s each on 4 vCPUs (AMD EPYC, Intel Xeon).", "r²SCAN relaxation of the glass in our DFT code, 6 runs (99 atoms): 167 to 501 s each on 16 vCPUs (AMD EPYC, Intel Xeon).", "levels of the glass in our DFT code, once with HSE06 and twice with dielectric-dependent PBE0, 6 runs (99 atoms): 521 to 1,054 s each on 16 vCPUs (AMD EPYC).", "melt and quench of the insulator on the channel with PET-MAD, 10 runs (273 atoms): 629 to 1,533 s each on 16 vCPUs (AMD EPYC, Intel Xeon).", "r²SCAN relaxation of the stack in our DFT code, 10 runs (369 atoms): 225 to 773 s each on 16 vCPUs (AMD EPYC)."]}